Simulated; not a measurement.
{"material": "amorphous HfSiO₄", "defect": "Sn in place of Si", "method": "These results are calculated by density functional theory, in the hybrid HSE06 unless a key names another functional. The film is modelled by 6 periodic cells, with no surface, which were chosen from 8 for a low energy, a wide gap and few dangling bonds. First the learned potential PET-MAD-S 1.6 quenched them from the melt at about 70 K/ps, with springs to keep hot anions from pairing. r²SCAN then aged each by keeping whichever of over 100 local disturbances lowered it, and r²SCAN+rVV10 relaxed it to zero stress. Plain r²SCAN then relaxed its atoms once more. Each site is a random Si atom of a cell. The film only relaxes about the defect, and isn't melted or annealed with it, so an impurity that was there during growth may be bonded otherwise. Our plane-wave PAW DFT code relaxed each charge at fixed volume and spin, first in r²SCAN (500 eV) from distorted starts and from the neighbouring charges' structures, and then in HSE06 (450 eV) from the best of those, at Γ. Spin–orbit coupling and zero-point motion are left out. Charged cells have Kumagai and Oba's correction, and vertical levels that of Gake et al., both in our own code, with the film's dielectric constants from perturbation theory in r²SCAN, at Γ in one to three of its cells.", "known_error": "In our tests, mostly on vacancies, H and main-group guests in oxides and nitrides, a site's thermodynamic level in HSE06 moved by 0.05 eV in VASP at the same structures (root mean square), by 0.2 in a cell four times as large, and by 0.2 with 60% more starts, which moved a mean of six sites by 0.1. Most hardly moved, and a few by 1 eV or more. Those starts moved HSE06's vertical levels by 0.4 eV, and formation energies in both HSE06 and r²SCAN by 0.2, apart from two sites in Si₃N₄. Where we compared them, HSE06's gaps of such cells lay from about 1.5 eV under measured ones (SiO₂ and AlN) to about 1 over (Nb₂O₅), so whether a level near an edge is in a real film's gap isn't settled.", "check_against_measurements": "In HSE06, eleven vertical levels in amorphous oxides were 0.9 eV from measured absorption, photoemission and detrapping energies (root mean square), which misses our bar of 0.6, though an absorption also has the attraction that these leave out. The error in a change was 1.2 eV, against 2.1 for predicting none. HSE06's thermodynamic levels in two silicate glasses failed against redox potentials in melts: under 80% of pairs were in order, and changes were worse than predicting none. A melt compensates each charge and these cells don't, and the errors follow the defect's charge, by about 1 eV for each unit.", "definitions": "A level is the Fermi level at which two relaxed charges are equal in energy, whatever barrier lies between them. A vertical level keeps the atoms of its first charge, and has no attraction between electron and hole. Each method's edges are its own highest filled and lowest empty levels of the same cell with nothing added. They can be tail states, and they and the film's own traps can lie on the miscoordinated atoms that a fast quench leaves. U is the level at which a charge gains an electron less that at which it loses one. It is given only at sites where every carrier is on or beside the defect, and the spin on the Sn changes in both steps with no bond between anions made or broken, so its mean needn't be the difference of the mean levels. A carrier counts as spread if under about half of it lies in a sphere of 15 atoms' volume. So small a cell can't hold a shallow, hydrogen-like state. A state with no unpaired electron is spin-restricted. Each method has its own state of each charge, which is the lowest that it found, except that one with a spread carrier has to be 0.7 eV lower to count, and one with a carrier trapped elsewhere 0.5 eV. Charges that weren't tried can be lower, as the film itself can trap further carriers. A bond is any contact within 0.45 Å of the covalent radii's sum that no third atom bridges at over 80°. Formation energies have the Fermi level at the method's own valence edge, and exchange atoms with grey Sn and Si. They leave out what the glass itself gained, where undoing the defect shows a gain. If the Sn held all the change, its formal valence would be the charge plus 4. An atom's spin or share is that in its Voronoi cell.", "charges_tried": ["+1", "0", "−1", "−2"], "site": "4 of 6", "place_angstrom": [4.22, 3.85, 3.33], "bonds_of_the_Si_that_was_there_in_r2scan": "O at 1.62, O at 1.62, O at 1.63, O at 1.65 Å", "the_host_cells_atoms_by_number_of_bonds_in_r2scan": {"Hf": {"5": 4, "6": 9, "7": 5}, "O": {"2": 37, "3": 33, "4": 2}, "Si": {"4": 18}}, "structure_before_relaxing_made_from_the_r2scan_host": {"lattice_angstrom": [[11.671, 0.136, -0.065], [0.136, 11.793, 0.113], [-0.066, 0.114, 11.023]], "positions_angstrom": {"Hf1": [11.41, 11.2, 8.56], "Hf2": [4.65, 9.94, 5.41], "Hf3": [6.62, 8.73, 2.95], "Hf4": [5.67, 0.86, 3.98], "Hf5": [9.27, 8.8, 1.05], "Hf6": [10.23, 3.2, 1.16], "Hf7": [3.83, 8.27, 1.97], "Hf8": [5.29, 6.45, 5.55], "Hf9": [5.61, 5.52, 9.22], "Hf10": [6.31, 8.98, 8.08], "Hf11": [10.28, 2.3, 8.36], "Hf12": [6.39, 11.01, 0.47], "Hf13": [8.24, 10.66, 5.15], "Hf14": [5.71, 2.35, 0.66], "Hf15": [7.97, 11.83, 8.65], "Hf16": [9.15, 7.39, 5.7], "Hf17": [7.79, 4.68, 6.71], "Hf18": [9.25, 2.15, 4.93], "O19": [7.54, 10.64, 6.95], "O20": [0.67, 1.09, 8.43], "O21": [11.48, 3.58, 7.49], "O22": [1.17, 6.86, 9.68], "O23": [1.81, 2.32, 6.34], "O24": [0.93, 4.69, 5.54], "O25": [10.71, 7.82, 8.32], "O26": [3.38, 10.98, 4.02], "O27": [9.76, 3.53, 10.1], "O28": [8.96, 8.13, 10.3], "O29": [9.8, 1.26, 1.34], "O30": [9.29, 5.88, 3.7], "O31": [0.27, 10.84, 6.74], "O32": [4.72, 10.29, 7.57], "O33": [9.98, 5.2, 1.3], "O34": [6.14, 0.87, 2.03], "O35": [3.28, 0.73, 7.89], "O36": [2.2, 9.01, 2.75], "O37": [5.1, 0.8, 10.74], "O38": [0.75, 9.47, 9.25], "O39": [7.55, 3.04, 0.27], "O40": [1.28, 7.79, 7.23], "O41": [2.63, 3.85, 2.88], "O42": [7.49, 4.55, 8.91], "O43": [5.82, 8.44, 6.19], "O44": [0.48, 3.04, 1.47], "O45": [7.77, 3.82, 4.8], "O46": [8.24, 8.19, 7.69], "O47": [6.71, 10.28, 9.63], "O48": [8.19, 11.91, 10.83], "O49": [2.85, 3.02, 0.34], "O50": [10.01, 11.86, 4.85], "O51": [3.21, 7.4, 0.32], "O52": [4.95, 3.49, 9.88], "O53": [6.02, 0.78, 8.04], "O54": [11.15, 2.63, 5.03], "O55": [9.58, 10.19, 8.83], "O56": [1.72, 5.28, 0.78], "O57": [2.62, 9.2, 5.48], "O58": [9.0, 2.96, 6.75], "O59": [11.02, 7.04, 5.2], "O60": [4.76, 8.36, 3.94], "O61": [8.16, 2.05, 8.95], "O62": [5.77, 5.23, 7.15], "O63": [3.35, 5.34, 9.81], "O64": [4.64, 2.51, 4.15], "O65": [10.49, 0.72, 9.95], "O66": [5.55, 7.44, 8.97], "O67": [5.17, 9.63, 1.46], "O68": [9.67, 0.57, 7.51], "O69": [6.45, 5.68, 0.0], "O70": [5.45, 6.95, 2.13], "O71": [7.2, 4.95, 2.42], "O72": [1.85, 6.92, 4.72], "O73": [10.32, 10.45, 0.78], "O74": [4.59, 5.15, 4.21], "O75": [0.56, 10.4, 4.23], "O76": [7.75, 9.99, 1.79], "O77": [9.26, 3.27, 3.03], "O78": [0.17, 5.55, 3.18], "O79": [9.28, 5.81, 6.89], "O80": [6.27, 10.54, 4.17], "O81": [7.31, 6.32, 5.37], "O82": [7.77, 7.42, 1.72], "O83": [2.49, 3.04, 8.75], "O84": [10.49, 7.73, 2.14], "O85": [10.0, 9.55, 5.61], "O86": [8.04, 8.71, 4.37], "O87": [7.51, 0.94, 4.7], "O88": [4.97, 3.69, 1.9], "O89": [4.8, 0.22, 5.76], "O90": [3.67, 6.99, 6.59], "Si91": [9.37, 8.56, 8.81], "Si92": [6.72, 6.18, 1.47], "Si93": [3.33, 3.66, 9.94], "Si94": [0.61, 7.98, 8.66], "Si95": [10.43, 6.18, 2.49], "Si96": [9.82, 11.92, 0.34], "Si97": [11.12, 10.73, 5.34], "Si98": [4.7, 0.16, 7.4], "Si99": [2.11, 9.98, 4.02], "Si100": [0.49, 3.26, 6.1], "Si101": [2.05, 1.76, 7.84], "Si102": [0.53, 5.99, 4.7], "Si103": [2.3, 6.34, 10.68], "Si104": [8.12, 3.38, 9.85], "Si105": [1.89, 3.8, 1.45], "Si106": [8.33, 4.56, 3.47], "Si107": [2.34, 7.66, 6.06], "Sn108": [4.22, 3.85, 3.33]}}, "gap_in_hse06_ev": 5.93, "gap_in_r2scan_ev": 4.77, "levels": [{"charges": "+1/0", "above_valence_edge_in_hse06_ev": 0.44, "below_conduction_edge_in_hse06_ev": 5.49, "above_valence_edge_in_r2scan_ev": -0.28, "notes_on_hse06": ["Here the spin changes on the atoms beside the Sn, and hardly on the Sn itself."]}, {"charges": "0/−1", "above_valence_edge_in_hse06_ev": 4.14, "below_conduction_edge_in_hse06_ev": 1.8, "above_valence_edge_in_r2scan_ev": 3.19}, {"charges": "−1/−2", "above_valence_edge_in_hse06_ev": 3.65, "below_conduction_edge_in_hse06_ev": 2.28, "above_valence_edge_in_r2scan_ev": 2.83}, {"charges": "0/−2", "above_valence_edge_in_hse06_ev": 3.89, "below_conduction_edge_in_hse06_ev": 2.04, "above_valence_edge_in_r2scan_ev": 3.01}], "vertical_levels": [{"from_charge": "+1", "to_charge": "0", "above_valence_edge_in_hse06_ev": 2.22, "below_conduction_edge_in_hse06_ev": 3.72}, {"from_charge": "−1", "to_charge": "0", "above_valence_edge_in_hse06_ev": 2.16, "below_conduction_edge_in_hse06_ev": 3.78}, {"from_charge": "−1", "to_charge": "−2", "above_valence_edge_in_hse06_ev": 5.54, "below_conduction_edge_in_hse06_ev": 0.4}, {"from_charge": "−2", "to_charge": "−1", "above_valence_edge_in_hse06_ev": 1.47, "below_conduction_edge_in_hse06_ev": 4.47}], "u_by_charge_in_hse06_ev": {"−1": -0.48}, "states_in_hse06": [{"charge": "+1", "unpaired_electrons": 1, "carriers": "on or beside the defect", "lowest_of_the_charges_tried_at_fermi_levels": "below 0.44 eV", "formation_energy_in_r2scan_ev": 5.2, "correction_included_in_hse06_ev": 0.38, "bonds_of_the_added_Sn": "O at 1.86, O at 1.91, O at 1.98, O at 1.98 Å", "atoms_with_most_spin": [{"atom": "O64", "spin": 0.77, "from_the_added_atom_angstrom": 2.0, "bonds": "Sn at 1.98, Hf at 2.13 Å"}, {"atom": "O88", "spin": 0.2, "from_the_added_atom_angstrom": 2.0, "bonds": "Sn at 1.98, Hf at 2.11, Hf at 2.29 Å"}], "other_minima": [{"uncorrected_energy_over_this_in_hse06_ev": -0.42, "unpaired_electrons": 1, "carriers": "some trapped elsewhere in the film"}, {"uncorrected_energy_over_this_in_hse06_ev": 0.45, "unpaired_electrons": 1}], "unpaired_electrons_tried_in_either_method": [1], "starts": {"HSE06": 3, "r²SCAN": 11}, "largest_force_ev_per_angstrom": 0.028, "relaxed_positions_of_atoms_that_moved_over_0.15_angstrom": {"Hf4": [5.57, 0.79, 3.89], "Hf6": [10.34, 3.12, 1.25], "Hf8": [5.4, 6.62, 6.19], "Hf9": [5.73, 5.42, 9.27], "Hf10": [6.43, 9.08, 7.98], "Hf14": [5.55, 2.16, 0.74], "O22": [1.4, 6.9, 9.44], "O26": [3.45, 11.28, 3.93], "O27": [9.73, 3.42, 10.27], "O34": [6.16, 0.59, 1.93], "O36": [2.2, 9.44, 2.51], "O38": [0.86, 9.51, 9.13], "O39": [7.35, 2.93, 0.31], "O40": [1.23, 7.89, 7.04], "O41": [2.53, 4.19, 2.77], "O42": [7.6, 4.55, 9.05], "O43": [6.04, 8.63, 6.06], "O44": [0.62, 2.89, 1.41], "O49": [3.2, 3.09, 0.48], "O51": [3.15, 7.25, 0.42], "O56": [1.59, 5.1, 0.43], "O57": [2.39, 9.51, 5.22], "O60": [4.6, 8.64, 3.78], "O62": [5.78, 4.92, 7.27], "O64": [4.41, 2.33, 4.81], "O66": [5.68, 7.24, 8.38], "O67": [5.19, 9.55, 1.28], "O69": [6.31, 5.8, 0.07], "O70": [5.37, 6.96, 2.26], "O71": [7.03, 4.91, 2.46], "O74": [4.5, 5.58, 4.77], "O75": [0.55, 10.83, 4.05], "O81": [7.28, 6.35, 5.6], "O83": [2.47, 2.97, 8.91], "O85": [10.05, 9.65, 5.4], "O88": [5.14, 2.72, 2.73], "O90": [3.73, 7.84, 6.34], "Si94": [0.69, 8.03, 8.54], "Si97": [11.13, 10.88, 5.2], "Si99": [2.1, 10.39, 3.8], "Si104": [8.09, 3.3, 9.98], "Si107": [2.24, 7.98, 5.83], "Sn108": [4.12, 4.02, 3.83]}}, {"charge": "0", "unpaired_electrons": 0, "lowest_of_the_charges_tried_at_fermi_levels": "above 0.44 eV and below 3.89 eV", "formation_energy_in_r2scan_ev": 4.92, "bonds_of_the_added_Sn": "O at 1.90, O at 1.90, O at 1.93, O at 1.93 Å", "other_minima": [{"uncorrected_energy_over_this_in_hse06_ev": 0.1, "unpaired_electrons": 0}], "unpaired_electrons_tried_in_either_method": [0], "starts": {"HSE06": 2, "r²SCAN": 11}, "largest_force_ev_per_angstrom": 0.021, "relaxed_positions_of_atoms_that_moved_over_0.15_angstrom": {"Hf4": [5.59, 0.7, 3.96], "Hf6": [10.03, 3.19, 1.1], "Hf8": [5.32, 6.57, 5.72], "O22": [1.33, 6.93, 9.59], "O26": [3.52, 11.12, 3.95], "O36": [2.21, 9.26, 2.66], "O41": [2.25, 3.71, 2.75], "O43": [6.04, 8.52, 6.16], "O44": [0.28, 2.96, 1.21], "O49": [2.7, 2.96, 0.19], "O51": [3.18, 7.28, 0.45], "O56": [1.57, 5.21, 0.62], "O57": [2.48, 9.43, 5.36], "O64": [4.73, 2.38, 4.38], "O74": [4.42, 5.44, 4.42], "O75": [0.61, 10.72, 4.14], "O83": [2.59, 3.06, 8.61], "O85": [10.08, 9.6, 5.49], "O88": [4.92, 3.55, 1.72], "O89": [4.83, 0.06, 5.8], "O90": [3.75, 7.62, 6.47], "Si99": [2.15, 10.26, 3.91], "Si105": [1.69, 3.71, 1.25], "Si107": [2.28, 7.9, 5.95], "Sn108": [4.06, 3.87, 3.42]}}, {"charge": "−1", "unpaired_electrons": 1, "carriers": "on or beside the defect", "formation_energy_in_r2scan_ev": 8.11, "correction_included_in_hse06_ev": -0.01, "bonds_of_the_added_Sn": "O at 1.97, O at 2.04, O at 2.05, O at 2.15 Å", "atoms_with_most_spin": [{"atom": "Sn108", "spin": 0.52}, {"atom": "O64", "spin": 0.16, "from_the_added_atom_angstrom": 2.0, "bonds": "Hf at 1.94, Sn at 2.04 Å"}, {"atom": "O41", "spin": 0.1, "from_the_added_atom_angstrom": 2.1, "bonds": "Si at 1.57, Sn at 2.05 Å"}], "unpaired_electrons_tried_in_either_method": [1], "starts": {"HSE06": 1, "r²SCAN": 18}, "largest_force_ev_per_angstrom": 0.043, "relaxed_positions_of_atoms_that_moved_over_0.15_angstrom": {"Hf2": [4.61, 10.06, 5.28], "Hf4": [5.74, 1.1, 3.92], "Hf6": [10.36, 3.12, 1.22], "Hf8": [5.3, 6.48, 5.89], "Hf14": [5.47, 2.17, 0.78], "O22": [1.32, 6.89, 9.45], "O26": [3.24, 11.07, 4.01], "O27": [9.68, 3.42, 10.25], "O34": [6.38, 0.69, 1.89], "O37": [4.98, 0.71, 10.77], "O39": [7.31, 2.95, 0.33], "O40": [1.13, 7.94, 7.08], "O41": [2.65, 4.34, 2.69], "O44": [0.63, 2.93, 1.43], "O45": [7.95, 3.87, 4.85], "O49": [3.12, 3.09, 0.41], "O56": [1.56, 5.12, 0.4], "O60": [4.69, 8.61, 3.79], "O62": [5.79, 5.08, 7.27], "O64": [5.52, 2.72, 4.97], "O66": [5.66, 7.4, 8.81], "O69": [6.35, 5.69, 0.12], "O71": [7.09, 4.86, 2.48], "O74": [4.64, 5.47, 4.42], "O81": [7.32, 6.33, 5.54], "O87": [7.63, 0.92, 4.6], "O88": [4.7, 2.41, 2.61], "O89": [4.77, 0.3, 5.63], "O90": [3.55, 7.05, 6.71], "Si104": [8.03, 3.3, 9.99], "Sn108": [3.89, 3.66, 4.17]}}, {"charge": "−2", "unpaired_electrons": 0, "carriers": "on or beside the defect", "lowest_of_the_charges_tried_at_fermi_levels": "above 3.89 eV", "formation_energy_in_r2scan_ev": 10.94, "correction_included_in_hse06_ev": 0.12, "bonds_of_the_added_Sn": "O at 1.99, O at 1.99, O at 2.43 Å", "other_minima": [{"uncorrected_energy_over_this_in_hse06_ev": 0.34, "unpaired_electrons": 0}], "unpaired_electrons_tried_in_either_method": [0, 2], "starts": {"HSE06": 2, "r²SCAN": 31}, "largest_force_ev_per_angstrom": 0.012, "relaxed_positions_of_atoms_that_moved_over_0.15_angstrom": {"Hf2": [4.72, 10.14, 5.25], "Hf4": [5.9, 1.85, 4.76], "Hf6": [10.12, 3.18, 1.04], "Hf8": [5.14, 6.57, 5.72], "Hf14": [5.88, 2.17, 1.09], "Hf16": [8.94, 7.14, 5.82], "Hf17": [7.4, 4.43, 6.65], "O22": [1.43, 6.97, 9.41], "O23": [1.86, 2.46, 6.5], "O25": [10.7, 7.74, 8.47], "O31": [0.34, 10.98, 6.67], "O32": [4.72, 10.38, 7.45], "O34": [6.87, 0.69, 1.79], "O37": [5.02, 0.82, 11.07], "O40": [1.06, 8.08, 7.08], "O41": [2.36, 4.29, 2.72], "O42": [7.32, 4.45, 8.91], "O44": [0.38, 3.04, 1.31], "O45": [7.74, 3.65, 4.66], "O48": [8.3, 11.78, 10.74], "O49": [2.9, 3.1, 0.51], "O52": [5.06, 3.52, 10.19], "O56": [1.44, 5.24, 0.43], "O59": [10.84, 6.84, 5.38], "O60": [4.75, 8.5, 3.88], "O62": [5.61, 5.39, 7.31], "O64": [5.93, 2.98, 6.24], "O71": [7.11, 4.84, 2.37], "O72": [1.64, 7.05, 4.72], "O74": [4.35, 5.44, 4.39], "O78": [0.03, 5.51, 3.28], "O79": [8.97, 5.6, 6.96], "O80": [6.41, 10.49, 4.2], "O81": [7.12, 6.14, 5.36], "O82": [7.87, 7.36, 1.82], "O83": [2.61, 2.97, 8.95], "O87": [7.65, 0.92, 4.85], "O88": [5.26, 2.61, 2.97], "O89": [4.82, 0.43, 5.75], "O90": [3.44, 7.07, 6.69], "Si93": [3.47, 3.61, 10.12], "Si105": [1.72, 3.91, 1.33], "Si107": [2.22, 7.8, 6.03], "Sn108": [3.48, 3.67, 4.24]}}]}